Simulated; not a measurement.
{"formula": "ZrTaZn6", "space_group": "P4/mmm", "property": "Bader charges", "method": {"name": "r²SCAN, with Bader's analysis of the density", "program": "our DFT code", "known_error": "In our tests on over 100 crystals, our DFT code's and VASP's mean charges of an element differed by 0.01 e in the median, and by about 0.3 e at most, in perchlorates, where our DFT code's match a calculation with all the electrons."}, "notes": ["Sites are numbered by element in the order of the structure's list, and are given only where an element's atoms differ by 0.05 e or more.", "A Bader charge is not an oxidation state: in a salt it's usually smaller, and in an alloy it also counts how the atoms share the space.", "Our own script averages the atoms' charges, and gives any maximum of the density on a bond between two like atoms of a non-metal or metalloid to those atoms.", "Electrons between the atoms, as in an electride, count as an atom's unless the density has a maximum there.", "The values leave out spin–orbit coupling."], "values": {"mean_charges_e": {"Zr": 1.37, "Ta": 0.81, "Zn": -0.36}, "charges_of_unlike_sites_e": {"Zn1": -0.48, "Zn2": -0.25, "Zn3": -0.36}, "mean_basin_volumes_Å3": {"Zr": 14.7, "Ta": 16.4, "Zn": 15.5}}, "structure": {"cell": {"a": 3.964, "c": 7.898}, "sites": [["Zr", "1a", 0, 0, 0], ["Ta", "1b", 0, 0, 0.5], ["Zn", "1c", 0.5, 0.5, 0], ["Zn", "1d", 0.5, 0.5, 0.5], ["Zn", "4i", 0, 0.5, 0.2585]], "relaxed_in": "r²SCAN", "starting_structure": "a calculated one, made by putting other elements into a structure from the Materials Project or the Crystallography Open Database and relaxing it with the learned potential PET-OMat"}, "ground_state": {"method": "r²SCAN", "program": "our DFT code", "energy_above_hull_meV_per_atom": 49, "magnetic_order": "none"}, "run_times": {"this_property": ["Our DFT code, r²SCAN single point with Bader charges (8 atoms, 810 k-points): 22 s on 4 vCPUs (AMD EPYC)."]}}